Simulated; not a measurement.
{"formula": "C9H9N3O6", "space_group": "P-1", "property": "electric field gradients and quadrupole couplings", "method": {"name": "r²SCAN+rVV10", "program": "dft", "known_error": "In our tests on 74 crystals, 83 quadrupole couplings of various elements lay typically 10% from the measured ones, and within 25% four times in five, though small ones can be far off."}, "notes": ["The gradients are for atoms at rest. Vzz is the tensor's principal value of largest size. A coupling is the size of eQVzz/h, for the isotope's tabulated quadrupole moment Q (Stone, IAEA, INDC(NDS)-0833, 2021). A site's number counts its element's sites in the structure's order.", "Our tests had no ²H, and no ¹⁴N in a molecule. Where water or a CH₃, NH₃ or NH₄ group turns, a measured coupling is an average, and can be far smaller.", "The remaining notes are on the crystal's structure and ground state.", "In a crystal of molecules, the gap in r²SCAN+rVV10 was typically 35 to 45% narrower than by G₀W₀ in our tests."], "caution": "Some of these results are doubtful; see the notes after them.", "structure": {"cell": {"a": 4.692, "b": 10.393, "c": 11.04, "alpha": 106.14, "beta": 95.36, "gamma": 99.3}, "sites": [["C", "2i", 0.0274, 0.301, 0.0917], ["C", "2i", 0.0667, 0.8268, 0.7096], ["C", "2i", 0.1649, 0.3826, 0.6916], ["C", "2i", 0.1804, 0.8832, 0.087], ["C", "2i", 0.1882, 0.2827, 0.307], ["C", "2i", 0.2275, 0.3449, 0.217], ["C", "2i", 0.2776, 0.0045, 0.6351], ["C", "2i", 0.3099, 0.4997, 0.6733], ["C", "2i", 0.4675, 0.5527, 0.1659], ["H", "2i", 0.1376, 0.8319, 0.1589], ["H", "2i", 0.1648, 0.9899, 0.1196], ["H", "2i", 0.2271, 0.044, 0.5562], ["H", "2i", 0.2608, 0.5535, 0.6061], ["H", "2i", 0.3052, 0.0851, 0.7253], ["H", "2i", 0.3358, 0.313, 0.396], ["H", "2i", 0.302, 0.5446, 0.088], ["H", "2i", 0.3933, 0.8735, 0.0577], ["H", "2i", 0.4726, 0.9605, 0.6255], ["O", "2i", 0.029, 0.899, 0.6284], ["O", "2i", 0.0424, 0.1769, 0.0239], ["O", "2i", 0.1225, 0.6257, 0.9394], ["O", "2i", 0.2016, 0.8049, 0.3624], ["O", "2i", 0.221, 0.6526, 0.4622], ["O", "2i", 0.2878, 0.8469, 0.7845], ["N", "2i", 0.1021, 0.6975, 0.3816], ["N", "2i", 0.3024, 0.3501, 0.79], ["N", "2i", 0.4514, 0.4587, 0.2348]], "relaxed_in": "r²SCAN+rVV10", "starting_structure": "a measured one from the Crystallography Open Database"}, "values": {"sites": {"C1": {"Vzz_1e21_V_per_m2": 2.99, "asymmetry": 0.74}, "C2": {"Vzz_1e21_V_per_m2": -2.99, "asymmetry": 1.0}, "C3": {"Vzz_1e21_V_per_m2": 2.0, "asymmetry": 0.16}, "C4": {"Vzz_1e21_V_per_m2": 5.59, "asymmetry": 0.05}, "C5": {"Vzz_1e21_V_per_m2": 1.95, "asymmetry": 0.48}, "C6": {"Vzz_1e21_V_per_m2": -2.87, "asymmetry": 0.12}, "C7": {"Vzz_1e21_V_per_m2": 5.3, "asymmetry": 0.03}, "C8": {"Vzz_1e21_V_per_m2": -2.69, "asymmetry": 0.07}, "C9": {"Vzz_1e21_V_per_m2": -3.07, "asymmetry": 0.2}, "H1": {"Vzz_1e21_V_per_m2": 2.68, "asymmetry": 0.09, "isotope": "2H", "quadrupole_coupling_size_MHz": 0.185, "highest_NQR_line_MHz": 0.143}, "H2": {"Vzz_1e21_V_per_m2": 2.82, "asymmetry": 0.09, "isotope": "2H", "quadrupole_coupling_size_MHz": 0.195, "highest_NQR_line_MHz": 0.15}, "H3": {"Vzz_1e21_V_per_m2": 2.81, "asymmetry": 0.1, "isotope": "2H", "quadrupole_coupling_size_MHz": 0.194, "highest_NQR_line_MHz": 0.15}, "H4": {"Vzz_1e21_V_per_m2": 2.85, "asymmetry": 0.08, "isotope": "2H", "quadrupole_coupling_size_MHz": 0.197, "highest_NQR_line_MHz": 0.152}, "H5": {"Vzz_1e21_V_per_m2": 2.73, "asymmetry": 0.1, "isotope": "2H", "quadrupole_coupling_size_MHz": 0.188, "highest_NQR_line_MHz": 0.146}, "H6": {"Vzz_1e21_V_per_m2": 2.79, "asymmetry": 0.09, "isotope": "2H", "quadrupole_coupling_size_MHz": 0.193, "highest_NQR_line_MHz": 0.149}, "H7": {"Vzz_1e21_V_per_m2": 2.73, "asymmetry": 0.09, "isotope": "2H", "quadrupole_coupling_size_MHz": 0.189, "highest_NQR_line_MHz": 0.146}, "H8": {"Vzz_1e21_V_per_m2": 2.73, "asymmetry": 0.11, "isotope": "2H", "quadrupole_coupling_size_MHz": 0.188, "highest_NQR_line_MHz": 0.146}, "H9": {"Vzz_1e21_V_per_m2": 2.75, "asymmetry": 0.1, "isotope": "2H", "quadrupole_coupling_size_MHz": 0.19, "highest_NQR_line_MHz": 0.147}, "O1": {"Vzz_1e21_V_per_m2": 14.8, "asymmetry": 0.39, "isotope": "17O", "quadrupole_coupling_size_MHz": 9.18, "highest_NQR_line_MHz": 2.68}, "O2": {"Vzz_1e21_V_per_m2": 15.0, "asymmetry": 0.39, "isotope": "17O", "quadrupole_coupling_size_MHz": 9.27, "highest_NQR_line_MHz": 2.7}, "O3": {"Vzz_1e21_V_per_m2": -14.6, "asymmetry": 0.02, "isotope": "17O", "quadrupole_coupling_size_MHz": 9.05, "highest_NQR_line_MHz": 2.72}, "O4": {"Vzz_1e21_V_per_m2": -22.6, "asymmetry": 0.62, "isotope": "17O", "quadrupole_coupling_size_MHz": 14.0, "highest_NQR_line_MHz": 3.93}, "O5": {"Vzz_1e21_V_per_m2": -21.1, "asymmetry": 0.89, "isotope": "17O", "quadrupole_coupling_size_MHz": 13.0, "highest_NQR_line_MHz": 3.51}, "O6": {"Vzz_1e21_V_per_m2": -14.4, "asymmetry": 0.05, "isotope": "17O", "quadrupole_coupling_size_MHz": 8.94, "highest_NQR_line_MHz": 2.68}, "N1": {"Vzz_1e21_V_per_m2": -2.09, "asymmetry": 0.35, "Vzz_axis": "at 59° to its shortest bond (to O)", "isotope": "14N", "quadrupole_coupling_size_MHz": 1.03, "highest_NQR_line_MHz": 0.863}, "N2": {"Vzz_1e21_V_per_m2": -8.3, "asymmetry": 0.0, "Vzz_axis": "at 49° to its shortest bond (to C)", "isotope": "14N", "quadrupole_coupling_size_MHz": 4.1, "highest_NQR_line_MHz": 3.08}, "N3": {"Vzz_1e21_V_per_m2": -4.66, "asymmetry": 0.29, "Vzz_axis": "at 89° to its shortest bond (to C)", "isotope": "14N", "quadrupole_coupling_size_MHz": 2.3, "highest_NQR_line_MHz": 1.9}}}, "ground_state": {"method": "r²SCAN+rVV10", "program": "dft", "energy_above_hull_meV_per_atom": 393, "magnetic_order": "none"}, "notes_on_the_results": {"notes": ["By Löwdin's projections, N1's p orbital along the axis of Vzz holds 1.13 electrons, and the two across it 1.07 each on average; N2's p orbital along the axis of Vzz holds 1.57 electrons, and the two across it 1.15 each on average; N3's p orbital along the axis of Vzz holds 1.44 electrons, and the two across it 1.20 each on average. These counts move charge from anions to cations, so they compare only between sites with like neighbours, and to about 0.03 electron. In our tests such counts followed large changes of a gradient, but not always those of about 10%.", "Where the asymmetry is near 1, Vzz's sign and axis say little.", "The remaining notes are on the crystal's structure and ground state.", "Another structure of this formula, a measured one (COD 2206398) in space group Pc, made of separate C₆H₆O₄N₂ molecules, lies 245 meV per atom below the crystal."]}, "run_times": {"this_property": ["r²SCAN+rVV10 single point with electric field gradients (54 atoms, 90 k-points): 34 s on 16 vCPUs (Intel Xeon).", "r²SCAN+rVV10 single point (54 atoms, 90 k-points): 66 s on 16 vCPUs (Intel Xeon).", "Together these used 27 vCPU-minutes."]}}